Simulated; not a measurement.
{"material": "Hf0.5Zr0.5O2 with La on 12.5% of the cation sites and W on 6.25% of the cation sites, stress-free", "series": ["Hf0.5Zr0.5O2 with 4 X on cation sites and 2 W on cation sites, in a cell of 32 formula units, stress-free: the element X changes", "Hf0.5Zr0.5O2 with 2n La on cation sites and n W on cation sites, in a cell of 32 formula units, stress-free: the number n changes", "Fluorite oxides with 4 La on cation sites and 2 W on cation sites, in a cell of 32 formula units, stress-free: the host changes"], "method": "Plane-wave PAW DFT in our DFT code, with static nuclei, in a neutral periodic cell of 32 formula units, Hf13Zr13La4W2O64. Structures were searched with the learned potential PET-MAD, which also proposed the steps, and relaxed on r²SCAN+rVV10's forces at the k-point (¼, ¼, ¼). Values in r²SCAN, PBEsol and LDA are each relaxed again in that functional, on its own lattice, and HSE06's are single points on the r²SCAN+rVV10 structures. Energies, gaps and charges are taken on four k-points that include Γ, after a search for lower electronic states, which also tries spin in the main method, and in the others if the gap is narrow. A gap is between the last filled and the first empty level there, a defect's included. The smooth cutoff is centred at 570 eV, or 510 eV in HSE06. The cell's edges are free and its angles held. The polar phase's long axis is a, its polar and spacer layers alternate along b, and its polar axis is c. Space groups are those of the pure oxides. The starting state was tested for a plateau by relaxing its atoms further, towards 0.001 eV/Å, and then its cell if they moved, and any fall of over 0.5 meV per formula unit was kept. The reversed states and any minimum on a route weren't tested so. The cations are in one fixed quasi-random arrangement. Coordinations are Hoppe's effective ones, with their weighted bond lengths. The dopants' and vacancies' sites aren't searched again in the reversed state, so it can differ in energy. Uniform reversal is a climbing elastic band on which the rows of anions along c are held in step, as is the ions' net shift along a and b. The atoms are otherwise free. A barrier is its top over the starting state. That top wasn't tested for a second unstable direction, so a lower way may lie beside it. The polarisation is half the charge that a reversal moves along c, by Berry phases. Those phases, and the images' and the reversed state's energies, are at (¼, ¼, ¼). The steepest slope is the field along c at which the band's own path would run downhill throughout. Nothing is relaxed in a field, so it only estimates the intrinsic coercive field. Real films switch by nuclei and moving walls, at lower fields. The free path holds no atoms, and its barrier depends on the cell's size. It was searched with PET-MAD, on which its way between the saddles rests. The other methods have only the saddle that is highest in the main one.", "known_errors": ["The checks against measurements give mean differences, for r²SCAN+rVV10 unless another method is named. Our marks were set beforehand. A value's is in brackets, and changes between compositions or stresses have to be within 50% of their size, with 80% going the right way.", "The polarisation by the tetragonal route, against spontaneous ones inferred from Y-doped HfO2 films: 12% off on 3 values (mark 20%). This met our marks.", "That polarisation, against √3 times the remanent one of (111) HfO2 films with Ce, Y or Zr: 2.1 times as large on 5 values (mark 20%); the changes are 46% off; 2 of 2 go the right way. This missed our marks. A remanent value counts only the part of a film that is polar and switches.", "The steepest slope of a uniform reversal's energy against its polarisation, on the route where it's least, against the coercive fields along c of (111) HfO2 films with Ce, Y or Zr: 7.7 times as large on 5 values (mark 50%). This missed our marks. Films switch by nuclei and moving walls.", "Barriers have no measured values. Other dopants weren't checked, nor the effects of vacancies or strain.", "VASP's r²SCAN+rVV10 differs by 4% on 22 barriers (of 74 meV per formula unit on average).", "In undoped crystals, on 24 barriers (of 106 meV per formula unit on average), the differences from the RPA are 5% for r²SCAN+rVV10, 7% for r²SCAN, 5% for PBEsol, 9% for LDA and 12% for HSE06.", "The free path is searched twice, the second time harder, and the lower sound one is kept. ", "Our DFT code warns that the Berry phases' mesh is coarse, but 2×2×4 k-points changed 15 polarisations by 0.3% at most.", "Another quasi-random arrangement of the dopants changed 48 uniform barriers by 11% on average, and 37 meV per formula unit at most."], "doubts": ["Some of these results are doubtful; see the notes after them."], "starting_state": {"r²SCAN+rVV10": {"a_b_c_A": [5.333, 5.122, 5.142], "volume_per_cation_site_A3": 35.11, "by_element": {"La": {"coordination": 6.8, "bond_A": 2.385, "bader_charge_e": 2.15}, "Hf": {"coordination": 6.5, "bond_A": 2.132, "bader_charge_e": 2.73}, "Zr": {"coordination": 6.4, "bond_A": 2.143, "bader_charge_e": 2.68}, "W": {"coordination": 5.2, "bond_A": 1.907, "bader_charge_e": 3.1}, "O": {"coordination": 3.1, "bond_A": 2.123, "bader_charge_e": -1.33}}, "mean_anion_shifts_from_fluorite_A": {"tetragonal_along_a": 0.357, "polar_along_c": 0.252, "antipolar_along_c": 0.253}}, "gap_eV": {"r²SCAN+rVV10": 2.87, "HSE06": 3.9}}, "uniform_reversal": {"by the tetragonal structure": {"motion": "The threefold oxygens go back through their fluorite sites, and the same layers end polar.", "barrier_meV_per_formula_unit": {"r²SCAN+rVV10": 11.2, "HSE06": 4.9}, "HSE06_along_the_band": {"about": "The r²SCAN+rVV10 top is image 2, where the start is 0. HSE06 was run on each inner image whose r²SCAN+rVV10 energy over the start is positive and exceeds 80% of HSE06's at that top, and its highest counts as its top. Its own path wasn't relaxed.", "energy_by_image_meV_per_formula_unit": {"1": 2.4, "2": 4.9, "3": 3.5, "4": 0.4, "8": 1.7, "9": 0.3, "10": -5.9}}, "polarisation_uC_per_cm2": {"r²SCAN+rVV10": 40.1, "PBEsol": 40.5, "LDA": 47.7}, "steepest_slope_as_a_field_there_and_back_MV_per_cm": {"r²SCAN+rVV10": [6.7, 6.4], "LDA": [7.1, 6.1]}, "reversed_state's_energy_meV_per_formula_unit": {"r²SCAN+rVV10": -4.6, "PBEsol": -4.0, "LDA": -0.9}, "no_field": "In PBEsol the band takes another way, or is too irregular for one.", "r²SCAN+rVV10": {"band": "It began as a straight one by the undistorted tetragonal structure, since a band by way of the relaxed tetragonal minimum was higher.", "anions'_mean_travel_against_the_cations_A": 0.453, "effective_charge_of_an_anion_over_that_travel_e": -1.94, "images": {"charge_switched_uC_per_cm2": [0.0, 5.5, 11.6, 17.5, 26.3, 36.4, 46.6, 52.0, 58.2, 64.9, 68.3, 74.3, 80.2], "energy_meV_per_formula_unit": [0.0, 5.3, 11.2, 10.6, 6.5, -2.6, -1.5, 3.2, 7.8, 9.3, 6.1, -1.2, -4.6], "largest_force_left_eV_per_A": 0.06}}, "top": {"r²SCAN+rVV10": {"a_b_c_A": [5.366, 5.142, 5.137], "volume_per_cation_site_A3": 35.44, "by_element": {"La": {"coordination": 7.0, "bond_A": 2.401, "bader_charge_e": 2.16}, "Hf": {"coordination": 6.2, "bond_A": 2.12, "bader_charge_e": 2.73}, "Zr": {"coordination": 6.3, "bond_A": 2.14, "bader_charge_e": 2.69}, "W": {"coordination": 4.7, "bond_A": 1.866, "bader_charge_e": 3.12}, "O": {"coordination": 2.9, "bond_A": 2.113, "bader_charge_e": -1.33}}, "mean_anion_shifts_from_fluorite_A": {"tetragonal_along_a": 0.356, "polar_along_c": 0.185, "antipolar_along_c": 0.173}}, "gap_eV": {"r²SCAN+rVV10": 2.9, "HSE06": 3.95}}}, "with the layers changing roles": {"motion": "The spacer layers turn polar as the polar ones turn into spacers. Halfway is the Pbcn structure, or the tetragonal one where the antipolar shift vanishes.", "no_band_to_a_reversed_state": "In r²SCAN+rVV10 the reversed state relaxed to a structure nearer to the tetragonal phase. It ended 0.33 Å rms from the pure tetragonal phase, with 2 atoms over 0.7 Å from its sites, and 17% of the way to the antipolar phase."}, "across the cation planes": {"motion": "The threefold oxygens go on through a plane of cations, by the Pbcm structure. That moves charge the opposite way to the other two routes.", "barrier_meV_per_formula_unit": {"r²SCAN+rVV10": 152.7, "r²SCAN": 167.0, "PBEsol": 151.0, "LDA": 149.2, "HSE06": 182.6}, "polarisation_uC_per_cm2": {"r²SCAN+rVV10": 74.3, "r²SCAN": 77.0, "PBEsol": 74.4, "LDA": 74.6}, "steepest_slope_as_a_field_there_and_back_MV_per_cm": {"r²SCAN+rVV10": [16.0, 19.6], "r²SCAN": [16.6, 21.4], "PBEsol": [16.4, 20.7], "LDA": [17.6, 20.0]}, "reversed_state's_energy_meV_per_formula_unit": {"r²SCAN+rVV10": -0.4, "r²SCAN": -2.1, "PBEsol": -0.8, "LDA": 0.7}, "r²SCAN+rVV10": {"anions'_mean_travel_against_the_cations_A": 0.802, "effective_charge_of_an_anion_over_that_travel_e": -2.03, "images": {"charge_switched_uC_per_cm2": [0.0, 7.9, 18.1, 34.5, 53.1, 74.5, 84.9, 98.0, 112.3, 124.5, 134.2, 141.5, 148.7], "energy_meV_per_formula_unit": [0.0, 7.4, 33.6, 90.1, 139.7, 151.9, 152.3, 144.9, 109.8, 68.7, 28.3, 6.5, -0.4], "largest_force_left_eV_per_A": 0.08}}, "top": {"r²SCAN+rVV10": {"a_b_c_A": [5.321, 5.03, 5.127], "volume_per_cation_site_A3": 34.3, "by_element": {"La": {"coordination": 6.9, "bond_A": 2.405, "bader_charge_e": 2.15}, "Hf": {"coordination": 6.1, "bond_A": 2.113, "bader_charge_e": 2.7}, "Zr": {"coordination": 6.4, "bond_A": 2.146, "bader_charge_e": 2.67}, "W": {"coordination": 5.9, "bond_A": 1.964, "bader_charge_e": 3.1}, "O": {"coordination": 3.0, "bond_A": 2.118, "bader_charge_e": -1.32}}, "mean_anion_shifts_from_fluorite_A": {"tetragonal_along_a": 0.379, "polar_along_c": 0.717, "antipolar_along_c": 0.71}}, "gap_eV": {"r²SCAN+rVV10": 2.49, "HSE06": 3.54}}}}, "easiest_uniform_route": {"r²SCAN+rVV10": "by the tetragonal structure", "LDA": "by the tetragonal structure", "HSE06": "by the tetragonal structure"}, "lowest_free_path_found": {"search": "PET-MAD relaxed 8 paths, towards 2 reversed states. The one that was kept, by its r²SCAN+rVV10 top, began as the route by the tetragonal structure, taken as a moving front. It has 3 high summits in PET-MAD, of which r²SCAN+rVV10 refined 1.", "barrier_meV_per_formula_unit": {"r²SCAN+rVV10": 4.8, "r²SCAN": 2.1, "PBEsol": 5.2, "HSE06": 2.0}, "PET-MAD": {"deepest_well_on_the_way_under_both_polar_states_meV_per_formula_unit": 24}, "r²SCAN+rVV10": {"barrier_eV_per_cell": 0.15, "barrier_over_the_lowest_uniform_one": 0.43, "rows_of_oxygen_at_the_top": {"under a fifth of the way": 8, "on their way": 0, "over four fifths of the way": 0}}, "top": {"r²SCAN+rVV10": {"a_b_c_A": [5.344, 5.139, 5.139], "volume_per_cation_site_A3": 35.28, "by_element": {"La": {"coordination": 6.9, "bond_A": 2.396, "bader_charge_e": 2.16}, "Hf": {"coordination": 6.4, "bond_A": 2.126, "bader_charge_e": 2.73}, "Zr": {"coordination": 6.4, "bond_A": 2.143, "bader_charge_e": 2.68}, "W": {"coordination": 4.8, "bond_A": 1.878, "bader_charge_e": 3.11}, "O": {"coordination": 3.0, "bond_A": 2.119, "bader_charge_e": -1.33}}, "mean_anion_shifts_from_fluorite_A": {"tetragonal_along_a": 0.357, "polar_along_c": 0.219, "antipolar_along_c": 0.205}}, "gap_eV": {"r²SCAN+rVV10": 2.91, "HSE06": 3.97}}}, "changes": {"from": "Hf0.5Zr0.5O2, stress-free", "the barrier to uniform reversal by the tetragonal structure, in meV per formula unit": {"r²SCAN+rVV10": -51.0, "HSE06": -54.5, "methods_agree_on_the_sign": "yes among these, but there is no value in r²SCAN"}, "the barrier to uniform reversal across the cation planes, in meV per formula unit": {"r²SCAN+rVV10": 4.5, "r²SCAN": 5.2, "PBEsol": -1.4, "LDA": 0.9, "HSE06": 1.1, "methods_agree_on_the_sign": "too close to tell"}, "the barrier on the lowest free path found, in meV per formula unit": {"r²SCAN+rVV10": -52.0, "r²SCAN": -59.3, "PBEsol": -51.1, "methods_agree_on_the_sign": "yes among these, but there is no value in LDA", "note": "The two paths lead to different reversed states, by different routes, which the methods can rank differently."}, "the polarisation that reverses by the tetragonal structure, in μC/cm²": {"r²SCAN+rVV10": -13.7, "PBEsol": -14.0, "LDA": -9.0, "methods_agree_on_the_sign": "yes among these, but there is no value in r²SCAN"}, "the polarisation that reverses across the cation planes, in μC/cm²": {"r²SCAN+rVV10": 7.0, "r²SCAN": 8.5, "PBEsol": 7.4, "LDA": 7.9, "methods_agree_on_the_sign": "yes"}}, "r²SCAN+rVV10_structure_at_the_top_by_the_tetragonal_structure": {"cell_A": [[10.732, 0.0, 0.0], [0.0, 10.284, 0.0], [0.0, 0.0, 10.274]], "fractional_positions": {"La": "0.0121 0.0009 0.9987; 0.4994 0.4923 0.5098; 0.4915 0.7535 0.7571; 0.7492 0.5016 0.2555", "Hf": "0.0057 0.0033 0.5108; 0.9922 0.2472 0.7490; 0.0042 0.5149 0.5092; 0.9808 0.7516 0.2630; 0.2587 0.2304 0.5035; 0.2572 0.7384 0.5001; 0.4878 0.2418 0.7576; 0.5121 0.5136 0.0006; 0.5047 0.7522 0.2453; 0.7357 0.0160 0.7450; 0.7731 0.2462 0.9988; 0.7699 0.2494 0.5136; 0.7663 0.7407 0.9983", "Zr": "0.9851 0.2453 0.2573; 0.0116 0.5051 0.0007; 0.9846 0.7426 0.7527; 0.2221 0.9961 0.2637; 0.2380 0.0099 0.7499; 0.2635 0.2479 0.9934; 0.2331 0.5135 0.7514; 0.2735 0.7495 0.0170; 0.5255 0.0107 0.0031; 0.4919 0.9894 0.4995; 0.7462 0.0043 0.2582; 0.7391 0.5058 0.7610; 0.7528 0.7491 0.5040", "W": "0.2228 0.4999 0.2561; 0.5111 0.2409 0.2543", "O": "0.1578 0.1476 0.1396; 0.0972 0.1322 0.3862; 0.1392 0.1384 0.6260; 0.1263 0.1560 0.8698; 0.0722 0.4119 0.1788; 0.1755 0.3905 0.3996; 0.0810 0.3998 0.6564; 0.1762 0.4031 0.9170; 0.1618 0.6241 0.1388; 0.1020 0.6304 0.3785; 0.1292 0.6455 0.6285; 0.1068 0.6373 0.8821; 0.0928 0.8746 0.1691; 0.1541 0.8872 0.4227; 0.0679 0.9085 0.6770; 0.1940 0.8893 0.9029; 0.4137 0.1527 0.1370; 0.3380 0.0799 0.3930; 0.3920 0.1257 0.6234; 0.3667 0.1088 0.8794; 0.3083 0.3890 0.1593; 0.4116 0.3086 0.3805; 0.3293 0.3572 0.6530; 0.4261 0.3481 0.9227; 0.4091 0.6266 0.1308; 0.3318 0.5917 0.3675; 0.3592 0.6187 0.6319; 0.3575 0.6046 0.8935; 0.3348 0.8618 0.1804; 0.4227 0.8222 0.4198; 0.3228 0.8778 0.6354; 0.4297 0.8554 0.9491; 0.6542 0.1536 0.1342; 0.5844 0.1164 0.3599; 0.6439 0.1562 0.6267; 0.6139 0.1427 0.8766; 0.5548 0.3901 0.1717; 0.6522 0.3530 0.4060; 0.5800 0.4014 0.7055; 0.6809 0.4045 0.9454; 0.6404 0.6512 0.1237; 0.6093 0.6484 0.3788; 0.6517 0.6325 0.6296; 0.6225 0.6307 0.8857; 0.5834 0.9143 0.1677; 0.6639 0.9011 0.4151; 0.5807 0.9267 0.6598; 0.6747 0.9030 0.9107; 0.8904 0.1124 0.1447; 0.8491 0.1258 0.3843; 0.8931 0.1170 0.6289; 0.8578 0.1227 0.8672; 0.8538 0.3484 0.1424; 0.9168 0.3676 0.4098; 0.8350 0.3582 0.6632; 0.9320 0.3519 0.9050; 0.9087 0.6297 0.1228; 0.8671 0.6322 0.3921; 0.8894 0.6124 0.6338; 0.8626 0.6017 0.8832; 0.8281 0.8538 0.1609; 0.9073 0.8749 0.4022; 0.8241 0.8598 0.6590; 0.9119 0.8352 0.9051"}}, "notes_on_the_results": {"doubts": ["In r²SCAN, the reversed state of the route by the tetragonal structure relaxed to a structure nearer to the Pbcn phase. It ended 0.27 Å rms from the pure Pbcn phase, with 0 atoms over 0.7 Å from its sites, and 22% of the way to the tetragonal phase.", "In LDA no saddle was found near the free path's top, so it has no value there.", "In PET-MAD the free path passes through a structure 24 meV per formula unit below both polar states. The barrier that is given counts from the start, and the climb out of that structure is larger.", "On the free path HSE06 has only a point at the r²SCAN+rVV10 top, and is much lower there. Its own top may lie elsewhere on that path and be higher."]}, "run_times": ["tighter r²SCAN+rVV10 relaxations of the phases in our DFT code, 13 runs (96 atoms): 61 to 123 s each on 8 vCPUs (AMD EPYC 9755).", "one route's r²SCAN+rVV10 relaxations and elastic bands in our DFT code, with starts and steps from PET-MAD, 4 runs (96 atoms): 395 to 1,700 s each on 8 vCPUs (AMD EPYC 9755).", "a search for paths with PET-MAD, and its r²SCAN+rVV10 saddles in our DFT code, 2 runs (96 atoms): 534 to 1,231 s each on 16 vCPUs (AMD EPYC 9755, Intel Xeon 6975P-C).", "r²SCAN+rVV10 single points in our DFT code, with a search for lower electronic states and Bader charges (96 atoms): 1,839 s on 8 vCPUs (AMD EPYC 9755).", "the phases, bands and saddle relaxed again in r²SCAN, in our DFT code, with steps from PET-MAD (96 atoms): 1,353 s on 8 vCPUs (AMD EPYC 9755).", "tighter r²SCAN relaxations of the phases in our DFT code (96 atoms): 327 s on 8 vCPUs (AMD EPYC 9755).", "r²SCAN single points in our DFT code, with a search for lower electronic states (96 atoms): 569 s on 8 vCPUs (AMD EPYC 9755).", "the phases, bands and saddle relaxed again in PBEsol, in our DFT code, with steps from PET-MAD (96 atoms): 1,347 s on 8 vCPUs (AMD EPYC 9755).", "tighter PBEsol relaxations of the phases in our DFT code (96 atoms): 294 s on 8 vCPUs (AMD EPYC 9755).", "PBEsol single points in our DFT code, with a search for lower electronic states (96 atoms): 233 s on 8 vCPUs (AMD EPYC 9755).", "the phases, bands and saddle relaxed again in LDA, in our DFT code, with steps from PET-MAD (96 atoms): 1,863 s on 8 vCPUs (AMD EPYC 9755).", "tighter LDA relaxations of the phases in our DFT code (96 atoms): 204 s on 8 vCPUs (AMD EPYC 9755).", "LDA single points in our DFT code, with a search for lower electronic states (96 atoms): 147 s on 8 vCPUs (AMD EPYC 9755).", "HSE06 single points in our DFT code, with a search for lower electronic states, 2 runs (96 atoms): 69 s each on one H100.", "r²SCAN+rVV10 single points in our DFT code, with a search for lower electronic states and Berry phases (96 atoms): 1,699 s on 8 vCPUs (AMD EPYC 9755).", "r²SCAN single points in our DFT code, with a search for lower electronic states and Berry phases (96 atoms): 742 s on 8 vCPUs (AMD EPYC 9755).", "PBEsol single points in our DFT code, with a search for lower electronic states and Berry phases (96 atoms): 517 s on 8 vCPUs (AMD EPYC 9755).", "LDA single points in our DFT code, with a search for lower electronic states and Berry phases (96 atoms): 412 s on 8 vCPUs (AMD EPYC 9755).", "r²SCAN+rVV10 single points in our DFT code, with a search for lower electronic states, 2 runs (96 atoms): 300 to 320 s each on 8 vCPUs (AMD EPYC 9755)."]}